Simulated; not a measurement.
{"formula": "SrAg2F6", "space_group": "P2_1/m", "property": "orbital make-up of the electronic states", "method": {"name": "r²SCAN, with Löwdin's projections of the states", "program": "our DFT code", "known_error": "In our tests on 61 crystals, our DFT code and VASP agreed within 0.05 eV on a centre and 1 point on a share nine times in ten, but another choice of orbitals often changes a share by 10 to 60% of itself, and typically moves a centre by 0.1 eV, or by 0.3 for an early metal's d and 0.7 for a metal's p."}, "notes": ["Our DFT code projects the states on free atoms' orbitals, made orthogonal by Löwdin's method, and our own script averages over energy, so counts and shares are approximate.", "A shell's centre is the mean energy of the middle 80% of its filled states, over all its element's atoms, and its marks are the means around their 10% and 90% points. Its count includes its share of the bonds, so a formally empty shell has one too.", "What a shell has below the lowest energy that is counted, as in the 2s bands of N, O and F, is left out, so its count can be short.", "Energies are from the valence-band top, and states are counted down to −12 eV. A shell may have gaps between its marks, so its centre is a mean and needn't be a level. Weight in a distant band can pull a mark far out, and the centre too.", "The shares of the highest filled and the lowest empty state are means over any states that are degenerate with them. Those within 0.3 eV can differ, since a flatter band nearby can outweigh that state.", "The rest of the states lies in shells that aren't named, such as most elements' outer s, or in no orbital, as between the atoms. Most metals' empty p shells aren't projected on, so their neighbours' counts and shares take in part of that weight.", "The empty d shell of Sr is projected on for the shares, and not for the counts.", "The d shell of Sr is wide enough to take in part of the neighbours' states, so its weight in the filled states can be too high.", "The remaining notes are on the crystal's structure and ground state.", "r²SCAN can choose the wrong magnetic order, or give one to a crystal that really has none."], "caution": "The crystal's structure or ground state is in some doubt; see the notes after the results.", "values": {"filled_shells": {"Ag 4d": {"electrons_per_atom": 9.3, "centre_eV": -2.07, "lower_mark_eV": -4.5, "upper_mark_eV": -0.4}, "F 2p": {"electrons_per_atom": 5.7, "centre_eV": -2.65, "lower_mark_eV": -4.5, "upper_mark_eV": -0.8}}, "shares_within_0.3_eV_of_the_valence_band_top_percent": {"Ag 4d": 50, "F 2p": 47, "the rest": 2}, "shares_within_0.3_eV_of_the_conduction_band_bottom_percent": {"Ag 4d": 58, "F 2p": 39, "Sr 4d": 1, "the rest": 2}, "shares_of_the_highest_filled_state_percent": {"Ag 4d": 50, "F 2p": 48, "the rest": 2}, "shares_of_the_lowest_empty_state_percent": {"Ag 4d": 59, "F 2p": 38, "the rest": 3}}, "structure": {"cell": {"a": 4.004, "b": 11.922, "c": 5.651, "beta": 98.4}, "sites": [["Ag", "4f", 0.2285, 0.0891, 0.2034], ["Sr", "2e", 0.7296, 0.25, 0.6839], ["F", "2e", 0.1778, 0.25, 0.3936], ["F", "2e", 0.2754, 0.25, 0.9208], ["F", "4f", 0.2196, 0.5781, 0.0529], ["F", "4f", 0.313, 0.5839, 0.5793]], "relaxed_in": "r²SCAN", "starting_structure": "a calculated one from the Alexandria database"}, "ground_state": {"method": "r²SCAN", "program": "our DFT code", "energy_above_hull_meV_per_atom": 66, "magnetic_order": "antiferromagnetic"}, "notes_on_the_results": {"notes": ["The remaining notes are on the crystal's structure and ground state.", "The crystal's relaxation began in space group P-31m with 9 atoms in the primitive cell, and didn't keep that symmetry.", "Against the structure on which the magnetic orders were first compared, the lowest one's relaxation strains the crystal by up to 36.2% and shifts atoms by up to 1.29 Å.", "Without a U, the gap in r²SCAN of a compound with moments on an open d shell can be several times too narrow."]}, "run_times": {"this_property": ["Our DFT code, r²SCAN single point with density of states, 2 runs (36 atoms, 60 k-points, 350-point k-mesh for the density of states, spin-polarised): 8.1 to 9.7 min each on 16 vCPUs (AMD EPYC).", "Of these, the runs added for the analysis of the shells (methods run: r²SCAN) used 2.6 vCPU-hours.", "Of these, the runs added for the analysis of the band edges (methods run: r²SCAN) used 2.2 vCPU-hours.", "A calculation may also rest on runs that weren't added for it."]}}